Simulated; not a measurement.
{"material": "amorphous SiO₂/largely crystalline HfO₂ with an oxide layer of Ca", "family": "dipole layers between amorphous silica and largely crystalline hafnia", "design": {"dopant": "Ca", "codopant": null, "share": 50}, "added_cations_1e14_per_cm2": {"Ca": 7.26}, "method": "Learned potentials made this structure. NEP89 quenched the two films, and PET-MAD relaxed them, and then, with every mass set to 25 u, melted the middle of the stack at 5000 K, held it at 3200 K for 4.5 ps, cooled it to 1400 K in 9 ps and then to 100 K, and relaxed it. r²SCAN at 500 eV (PAW, Γ point, dipole correction) then relaxed it for up to 12 steps, towards 0.12 eV/Å. Atoms tagged 0 stayed where the potentials put them, and those tagged 2 moved as one body. The undoped stacks' and crystalline oxides' values were calculated beforehand in the DFT code, with the same PAW files. A threshold shift is the vacuum step of a blank, which is the same stack with a layer of HfO₂, less this stack's.", "check_against_measurements": "This method missed its check: for six elements, differences between mean shifts were 0.32 V off, where 0.25 was allowed and predicting no change gives 0.44. That supports a large change's direction, and not its size. The other quantities are unchecked. No measured shift was compared for Ca.", "limits": "There is no silicon channel, gate metal or fixed charge, and the layer was put at the interface by hand. The potentials have no explicit long-range electrostatics. PET-MAD's energies favour large dipoles more than r²SCAN's do, so it probably exaggerates differences between layers. The slab's free faces can set its gap. The melt's height is fixed by an assumed volume for each oxide, which the added thickness mostly repeats.", "note": "This is one small glass. Its step scatters from glass to glass by 0.6 to 1.2 V, depending on the layer, so only the mean of many is a prediction. A state's shares are as the DFT code divides it among the atoms, and another division would give other shares.", "zero_of_the_shifts": "The blank only adds HfO₂ to HfO₂, which should shift nothing, yet its vacuum step lies 0.26 ± 0.05 V from that of the stack with no layer, for an unknown cause. So the zero of these shifts is unsure by about that much, and those from the blank were mostly more negative than the measured ones.", "threshold_shift_of_all_cells_V": {"mean": -0.842, "standard_error": 0.079, "cells": 128, "mean_from_the_stack_with_no_layer": -0.578}, "r2SCAN": {"vacuum_step_hafnia_less_silica_eV": -0.78, "slab_gap_eV": 3.981, "highest_filled_state_shares": {"O": 0.94, "Si": 0.02, "Hf": 0.01, "Ca": 0.03}, "lowest_empty_state_shares": {"O": 0.39, "Si": 0.0, "Hf": 0.61, "Ca": 0.0}, "threshold_shift_V": -0.496, "largest_force_left_eV_per_angstrom": 0.079, "dopants": {"Ca": {"effective_coordination_number": 4.47, "oxygen_bond_angstrom": 2.303, "share_of_its_oxygens_on_Si": 0.6, "share_of_its_oxygens_on_Hf": 0.57}}, "Si_O_Si_bridges": 40, "oxygens_on_one_Si": 16, "O_O_bonds": 0}, "structure_from_the_learned_potentials": {"cell_angstrom": [10.5, 10.5, 29.0], "elements": "O O O O O O Si O Si Si Si O O O O O Si Si Si O O O O O O Si Si Si O O O Si O O O O Si O O O O Si O O O O Si Si O O Si Si O O Si O O O O O Si Si Si Si O O O Si O O O Si O O Hf O O Hf Hf Hf O O O Hf O O O O Hf O O O Hf O O Hf O O O O Hf O Hf O O Hf O O O O O O Hf Hf Hf O Hf Hf O O O Hf Hf O Hf O O O Hf O Hf O O O O O O O O Hf Hf O O Hf Ca O Ca Ca Ca O O O Ca Ca Ca Ca O O O O", "tags": "0100011001001011101011011001110111101000011011110111000011000001101010102222111211211221221221212221112212222111221111111222111212112121212222111111111111111111", "positions_angstrom": [[2.609, 7.785, 8.42], [5.423, 2.845, 12.691], [5.663, 5.964, 8.637], [4.306, 8.141, 6.472], [8.296, 1.01, 6.308], [7.609, 7.053, 12.61], [8.022, 0.307, 11.475], [8.242, 5.737, 7.632], [5.286, 4.387, 8.571], [8.779, 3.387, 11.521], [10.488, 8.053, 6.586], [6.395, 3.799, 7.561], [7.086, 1.782, 15.61], [2.153, 3.563, 5.852], [5.175, 3.849, 10.069], [1.247, 9.807, 9.596], [0.511, 1.69, 14.353], [8.825, 5.439, 6.146], [1.255, 8.247, 9.228], [3.838, 4.085, 7.909], [3.326, 4.024, 11.863], [1.322, 2.328, 13.109], [0.274, 1.742, 6.142], [4.462, 1.093, 10.184], [5.465, 5.639, 11.797], [6.728, 1.001, 6.639], [0.624, 3.317, 6.386], [2.169, 9.737, 13.855], [7.504, 6.734, 10.039], [9.53, 0.011, 10.852], [6.477, 1.127, 8.266], [5.612, 0.362, 9.434], [9.893, 3.946, 12.532], [6.848, 10.407, 10.433], [0.773, 0.058, 14.333], [6.797, 8.0, 7.656], [0.442, 3.392, 9.549], [1.538, 8.068, 6.068], [9.853, 0.628, 8.336], [2.889, 5.972, 6.396], [6.051, 10.086, 6.215], [1.431, 7.385, 12.201], [0.959, 1.842, 9.976], [4.785, 4.361, 5.492], [5.046, 7.352, 18.394], [1.286, 4.434, 10.415], [8.416, 2.71, 15.58], [0.102, 0.457, 9.738], [9.567, 6.902, 5.848], [9.38, 3.355, 9.984], [7.369, 8.437, 13.594], [7.063, 6.047, 11.478], [9.976, 4.324, 5.816], [4.895, 9.647, 8.536], [7.15, 6.618, 8.449], [6.222, 2.207, 5.655], [0.336, 6.414, 12.853], [1.27, 7.326, 10.536], [7.487, 4.775, 5.383], [0.604, 3.731, 7.94], [3.409, 4.463, 6.375], [5.507, 8.925, 7.218], [6.265, 3.812, 5.941], [4.967, 3.998, 11.732], [1.556, 8.958, 12.507], [0.049, 7.833, 8.238], [8.111, 1.916, 11.804], [2.859, 7.511, 6.836], [7.649, 4.546, 11.532], [9.984, 9.557, 6.237], [7.75, 9.858, 12.772], [9.77, 0.587, 6.729], [8.954, 3.7, 21.603], [1.961, 8.951, 21.61], [7.205, 10.365, 22.089], [3.705, 1.305, 23.617], [0.339, 4.9, 19.979], [3.671, 0.885, 17.863], [1.844, 3.579, 19.556], [5.456, 2.452, 23.191], [3.928, 2.039, 16.188], [5.363, 10.262, 17.793], [3.71, 8.996, 23.568], [2.585, 3.612, 16.157], [2.778, 6.51, 12.425], [1.958, 6.23, 21.801], [7.207, 6.556, 23.613], [10.428, 7.8, 19.245], [7.206, 5.115, 22.087], [1.957, 3.702, 21.606], [3.698, 5.417, 16.124], [5.459, 3.698, 21.604], [3.706, 10.364, 22.092], [1.842, 4.731, 17.802], [8.956, 8.949, 21.607], [8.974, 9.177, 19.441], [0.208, 6.556, 23.615], [5.455, 0.978, 21.803], [7.207, 1.306, 23.613], [8.213, 4.269, 15.373], [0.32, 6.194, 18.093], [9.431, 1.976, 14.477], [8.955, 2.453, 23.188], [3.708, 3.747, 23.562], [5.386, 4.616, 17.963], [1.959, 7.7, 23.193], [1.957, 0.979, 21.802], [0.206, 1.307, 23.615], [3.708, 6.554, 23.613], [7.238, 10.248, 19.974], [2.398, 8.592, 14.943], [2.101, 2.307, 18.014], [0.206, 10.366, 22.091], [3.707, 5.115, 22.087], [0.27, 1.294, 17.743], [2.25, 7.247, 18.508], [5.612, 3.503, 19.531], [1.358, 4.439, 12.684], [1.065, 2.085, 15.856], [9.425, 10.19, 17.679], [5.852, 8.393, 14.088], [5.457, 7.702, 23.189], [1.957, 2.452, 23.191], [0.206, 8.997, 23.566], [3.77, 5.909, 18.061], [3.672, 9.81, 19.825], [1.868, 10.254, 17.8], [8.956, 0.976, 21.8], [1.808, 8.984, 19.426], [5.455, 8.95, 21.604], [5.659, 9.004, 19.326], [9.15, 2.38, 17.095], [5.457, 6.227, 21.798], [10.446, 6.78, 16.322], [7.204, 8.998, 23.563], [4.22, 2.08, 19.333], [7.207, 3.749, 23.565], [9.093, 5.122, 18.099], [0.204, 3.748, 23.562], [0.206, 5.116, 22.088], [8.957, 7.702, 23.192], [8.957, 6.228, 21.801], [0.266, 10.245, 19.997], [8.862, 3.69, 19.418], [5.315, 1.302, 14.308], [3.584, 4.796, 19.899], [7.354, 0.846, 17.581], [2.992, 1.57, 11.635], [4.008, 7.093, 14.402], [7.271, 2.487, 19.112], [7.489, 8.056, 18.759], [3.35, 0.235, 13.458], [9.265, 5.954, 14.439], [3.126, 5.779, 10.284], [7.095, 6.084, 17.797], [10.378, 8.871, 15.732], [1.712, 4.45, 14.608], [8.514, 8.193, 14.705], [7.211, 4.902, 20.018], [0.029, 2.416, 19.405]]}, "structure_after_r2SCAN": {"cell_angstrom": [10.5, 10.5, 29.0], "elements": "O O O O O O Si O Si Si Si O O O O O Si Si Si O O O O O O Si Si Si O O O Si O O O O Si O O O O Si O O O O Si Si O O Si Si O O Si O O O O O Si Si Si Si O O O Si O O O Si O O Hf O O Hf Hf Hf O O O Hf O O O O Hf O O O Hf O O Hf O O O O Hf O Hf O O Hf O O O O O O Hf Hf Hf O Hf Hf O O O Hf Hf O Hf O O O Hf O Hf O O O O O O O O Hf Hf O O Hf Ca O Ca Ca Ca O O O Ca Ca Ca Ca O O O O", "tags": "0100011001001011101011011001110111101000011011110111000011000001101010102222111211211221221221212221112212222111221111111222111212112121212222111111111111111111", "positions_angstrom": [[2.609, 7.785, 8.42], [5.459, 2.985, 12.688], [5.663, 5.964, 8.637], [4.306, 8.141, 6.472], [8.296, 1.01, 6.308], [7.688, 7.177, 12.572], [8.11, 0.4, 11.451], [8.242, 5.737, 7.632], [5.286, 4.387, 8.571], [8.849, 3.491, 11.517], [10.488, 8.053, 6.586], [6.395, 3.799, 7.561], [7.339, 2.041, 15.558], [2.153, 3.563, 5.852], [5.238, 3.876, 10.074], [1.299, 9.874, 9.499], [0.722, 1.9, 14.306], [8.825, 5.439, 6.146], [1.256, 8.304, 9.197], [3.838, 4.085, 7.909], [3.397, 4.202, 11.799], [1.463, 2.533, 13.022], [0.274, 1.742, 6.142], [4.522, 1.091, 10.195], [5.539, 5.759, 11.763], [6.728, 1.001, 6.639], [0.624, 3.317, 6.386], [2.325, 9.915, 13.789], [7.544, 6.791, 10.014], [9.619, 0.094, 10.85], [6.477, 1.127, 8.266], [5.656, 0.347, 9.44], [9.979, 4.107, 12.475], [6.932, 10.449, 10.424], [0.942, 0.268, 14.249], [6.797, 8.0, 7.656], [0.49, 3.458, 9.545], [1.538, 8.068, 6.068], [9.853, 0.628, 8.336], [2.889, 5.972, 6.396], [6.051, 10.086, 6.215], [1.547, 7.579, 12.159], [1.011, 1.909, 9.944], [4.785, 4.361, 5.492], [5.378, 7.713, 18.201], [1.358, 4.529, 10.351], [8.661, 2.973, 15.536], [0.164, 0.523, 9.707], [9.567, 6.902, 5.848], [9.429, 3.435, 9.976], [7.437, 8.556, 13.554], [7.138, 6.139, 11.472], [9.976, 4.324, 5.816], [4.895, 9.647, 8.536], [7.15, 6.618, 8.449], [6.222, 2.207, 5.655], [0.482, 6.597, 12.84], [1.265, 7.441, 10.528], [7.487, 4.775, 5.383], [0.604, 3.731, 7.94], [3.409, 4.463, 6.375], [5.507, 8.925, 7.218], [6.265, 3.812, 5.941], [5.028, 4.136, 11.716], [1.697, 9.16, 12.424], [0.049, 7.833, 8.238], [8.184, 2.01, 11.795], [2.859, 7.511, 6.836], [7.698, 4.63, 11.527], [9.984, 9.557, 6.237], [7.879, 9.969, 12.763], [9.77, 0.587, 6.729], [9.322, 4.126, 21.406], [2.329, 9.376, 21.413], [7.572, 10.79, 21.891], [4.072, 1.73, 23.42], [0.698, 5.318, 19.796], [4.008, 1.218, 17.755], [2.18, 3.967, 19.382], [5.824, 2.877, 22.994], [4.224, 2.319, 16.043], [5.695, 10.592, 17.605], [4.078, 9.422, 23.371], [2.88, 3.885, 16.019], [2.909, 6.721, 12.299], [2.325, 6.655, 21.603], [7.575, 6.981, 23.415], [10.798, 8.165, 19.102], [7.574, 5.54, 21.89], [2.325, 4.127, 21.409], [3.994, 5.655, 15.938], [5.827, 4.124, 21.407], [4.074, 10.789, 21.895], [2.168, 5.078, 17.624], [9.324, 9.374, 21.409], [9.317, 9.507, 19.268], [0.576, 6.981, 23.418], [5.823, 1.403, 21.606], [7.574, 1.732, 23.416], [8.422, 4.524, 15.33], [0.681, 6.564, 17.922], [9.653, 2.214, 14.44], [9.323, 2.878, 22.991], [4.076, 4.172, 23.365], [5.757, 5.004, 17.753], [2.326, 8.126, 22.995], [2.325, 1.404, 21.605], [0.574, 1.732, 23.418], [4.076, 6.979, 23.416], [7.591, 10.615, 19.774], [2.536, 8.748, 14.843], [2.437, 2.644, 17.889], [0.574, 10.791, 21.894], [4.075, 5.54, 21.89], [0.602, 1.59, 17.692], [2.603, 7.608, 18.31], [5.96, 3.922, 19.347], [1.449, 4.615, 12.605], [1.348, 2.31, 15.764], [9.734, 10.506, 17.504], [5.914, 8.585, 13.991], [5.825, 8.127, 22.991], [2.324, 2.877, 22.993], [0.574, 9.422, 23.369], [4.121, 6.254, 17.855], [4.024, 10.208, 19.632], [2.218, 10.595, 17.64], [9.324, 1.401, 21.603], [2.159, 9.334, 19.235], [5.823, 9.375, 21.407], [6.0, 9.349, 19.139], [9.454, 2.694, 17.032], [5.825, 6.652, 21.601], [10.705, 7.134, 16.175], [7.572, 9.423, 23.366], [4.597, 2.475, 19.156], [7.574, 4.174, 23.368], [9.456, 5.49, 17.916], [0.571, 4.174, 23.365], [0.574, 5.542, 21.891], [9.325, 8.127, 22.994], [9.325, 6.654, 21.604], [0.613, 10.663, 19.761], [9.206, 4.072, 19.231], [5.547, 1.444, 14.294], [3.949, 5.2, 19.696], [7.666, 1.188, 17.548], [3.136, 1.737, 11.635], [4.131, 7.254, 14.249], [7.605, 2.872, 19.011], [7.832, 8.42, 18.561], [3.51, 0.418, 13.429], [9.461, 6.182, 14.418], [3.197, 5.934, 10.206], [7.464, 6.46, 17.548], [10.391, 9.189, 15.595], [1.917, 4.668, 14.501], [8.532, 8.295, 14.711], [7.571, 5.319, 19.817], [0.384, 2.825, 19.286]]}, "run_times": ["melt and quench of 2 cells with the learned potential PET-MAD, 64 runs (160 atoms): 2,224 to 5,007 s each on 4 vCPUs (AMD EPYC, Intel Xeon).", "r²SCAN relaxation, 128 runs (160 atoms): 94 to 841 s each on 16 vCPUs (AMD EPYC, Intel Xeon).", "HSE06 single point, 4 runs (160 atoms): 440 to 697 s each on 16 vCPUs (AMD EPYC, Intel Xeon)."]}